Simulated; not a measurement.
{"formula": "Cs2IrBrCl5", "space_group": "I4mm", "property": "Mössbauer parameters", "of": {"nucleus": "193Ir"}, "method": {"name": "r²SCAN+rVV10", "program": "dft", "known_error": "These runs use the DFT code's usual PAW data, as the ground state did."}, "notes": ["The hyperfine field rests on the calculated magnetic order, leaves out its orbital and dipolar parts, which can be as large, and isn't given as a value. It has hardly been tested at this nucleus, and may be several times off.", "Spin–orbit coupling is left out, which can move the gradients at and beside Ir. In our tests it moved some heavy elements' by next to nothing, and Bi's in Bi₂Se₃ by over half.", "The gradients are those of the magnetic state, whose order, uneven filling of the orbitals or slight distortion can give a site a gradient or an asymmetry that the structure's symmetry forbids.", "The gradient at Ir depends on how its open d shell is filled, which spin–orbit coupling, left out here, can change. In our tests on four salts of Fe with nearly degenerate d orbitals, the splittings were mostly 1.6 to 3 times too large.", "The remaining notes are on the crystal's structure and ground state.", "Without a U, the gap in r²SCAN+rVV10 of a compound with moments on an open d shell can be several times too narrow.", "The magnetic orders were compared without spin–orbit coupling, which is strong on Ir, and can change which is lowest.", "r²SCAN+rVV10 can choose the wrong magnetic order, or give one to a crystal that really has none."], "caution": "The crystal's structure or ground state is in some doubt; see the notes after the results.", "structure": {"cell": {"a": 7.3, "c": 9.933}, "sites": [["Cs", "4b", 0, 0.5, 0], ["Ir", "2a", 0, 0, 0.2494], ["Br", "2a", 0, 0, 0.001], ["Cl", "2a", 0, 0, 0.4848], ["Cl", "8c", 0.2266, 0.2266, 0.2498]], "relaxed_in": "r²SCAN+rVV10", "starting_structure": "a calculated one from the Alexandria database"}, "values": {"sites": {"Ir": {"isomer_shift_mm_per_s": -1.08, "quadrupole_splitting_mm_per_s": 5.46, "Vzz_1e21_V_per_m2": 34.5, "asymmetry": 0.4, "Vzz_axis": "at 51° to its shortest bond (to Cl)", "contact_hyperfine_field_T": null}}}, "ground_state": {"method": "r²SCAN+rVV10", "program": "dft", "energy_above_hull_meV_per_atom": null, "magnetic_order": "antiferromagnetic", "kind_of_order_is_decided_in_this_method": false}, "notes_on_the_results": {"notes": ["The parameters are for atoms at rest. Velocities are for the γ ray of 73 keV. The splitting has the sign of eQVzz, for the ground level's tabulated quadrupole moment Q of +751 mb (Stone, IAEA, INDC(NDS)-0833, 2021).", "At Ir the calculation gives a contact hyperfine field of size 23.2 T.", "The isomer shift is against Ir metal, from the density at the nucleus by a straight line that is fitted to the measured shifts of 7 sites. So few sites make the known error itself unsure, and five of them are complex ions, which we calculated in salts of our own choice.", "The remaining notes are on the crystal's structure and ground state.", "The magnetic order is undecided, since the lowest states are too close to rank with confidence.", "In its magnetic order, a distortion strains the crystal by up to 0.4%, which is averaged out in the structure that is given.", "We don't give the energy above the hull and the band gap with spin–orbit coupling, which are in doubt."]}, "run_times": {"this_property": ["r²SCAN+rVV10 single point with electric field gradients (18 atoms, 128 k-points, spin-polarised): 42 s on 16 vCPUs (Intel Xeon)."]}}